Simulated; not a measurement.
{"formula": "SrGa2Br6", "space_group": "R3", "property": "refractive index and optical absorption", "method": {"name": "r²SCAN+rVV10 by independent particles, moved to HSE06's gap, without excitons, local fields, phonons or spin–orbit coupling", "program": "dft", "known_error": "In our tests on 54 crystals with direct gaps over 1.2 eV, it missed the refractive index measured below the gap by 3% on average, while Abbe numbers were about a quarter too high, and absorption near the edge was often only half the measured."}, "notes": ["Local fields would lower the index and the absorption most for light polarised perpendicular to its layers. In our tests on four layered semiconductors, that index less the one within the layers was 0.2 to 0.6 too high, so a large birefringence may be half the real one, and a small one many times too small or of the wrong sign.", "The onsets rest on HSE06's gap, which is too narrow in such halides, and leave out excitons, which lower a real edge and so take back part of that error. In our tests on five, that gap lay from 1.5 eV under the measured edge of absorption to 0.3 above it.", "Coordinates of k are in the reciprocal axes of the conventional cell.", "The remaining notes are on the crystal's structure and ground state.", "The gap of a halide in r²SCAN+rVV10 is typically 25 to 35% too narrow, by our tests."], "caution": "Some of these results are doubtful; see the notes after them.", "values": {"refractive_index_at_long_wavelengths": 1.88, "electronic_permittivity": 3.52, "refractive_index_at_589_nm": 1.93, "refractive_index_at_589_nm_by_polarisation": {"across c": 1.93, "along c": 1.92}, "birefringence_at_long_wavelengths": 0.022, "birefringence_at_589_nm": 0.01, "abbe_number": 23, "onset_of_direct_absorption_at_1_per_μm_eV": 4.23, "onset_above_band_gap_eV": 0.04, "onset_of_direct_absorption_at_10_per_μm_eV": 4.41, "direct_absorption_at_589_nm_per_μm": 0, "efficiency_of_an_ideal_solar_cell_0.5_μm_thick_by_direct_absorption_percent": 0.0}, "structure": {"cell": {"a": 6.894, "c": 21.972}, "sites": [["Sr", "3a", 0, 0, 0], ["Ga", "3a", 0, 0, 0.2785], ["Ga", "3a", 0, 0, 0.387], ["Br", "9b", 0.0105, 0.3418, 0.0929], ["Br", "9b", 0.0126, 0.6732, 0.9061]], "relaxed_in": "r²SCAN+rVV10", "starting_structure": "a calculated one from the Open Quantum Materials Database"}, "ground_state": {"method": "r²SCAN+rVV10", "program": "dft", "energy_above_hull_meV_per_atom": 16, "magnetic_order": "none"}, "notes_on_the_results": {"notes": ["Every transition is moved up by 0.60 eV, which makes the least direct gap 4.22 eV, as in HSE06. The band gap in HSE06 is 4.19 eV, and without phonons nothing is absorbed between the two.", "The transition across r²SCAN+rVV10's least direct gap, at the zone-boundary point k = (0, 0, 1.5), is allowed: its Kane energy 2|p|²/m is 1.34 eV, as a mean over polarisations (0.00 across c and 4.0 along c).", "Some polarisation reaches 1 per μm at 4.22 eV, but from 4.93 to 5.14 eV none does, and only at 5.21 eV do they all. By axis, it is first reached at 5.14 eV across c and 4.22 eV along c. In between, the strongest absorption falls back to 0.00 per μm, at 4.98 eV.", "Up to 11 eV, the mean ε₂, smoothed by 0.1 eV, has 6 peaks, of which the lowest in energy and the most prominent are 2.7 at 4.5 eV, 3.3 at 5.6 eV, 5.4 at 7.2 eV and 4.6 at 8.5 eV.", "A weaker band lies below the main absorption, and the onset at 1 per μm may be either's."]}, "run_times": {"this_property": ["HSE06 single point with band energies (9 atoms, 25 k-points, bands at 6 k-points): 24 s on 16 vCPUs (AMD EPYC).", "r²SCAN+rVV10 single point with independent-particle optics (9 atoms, 4×4×4 k-mesh, 97 bands, k·p interpolation between the k-points): 35 s on 4 vCPUs (AMD EPYC).", "r²SCAN+rVV10 single point with independent-particle optics (9 atoms, 4×4×4 k-mesh, 1 k-point for the optics, 30 empty bands): 36 s on 4 vCPUs (AMD EPYC).", "Together these used 11 vCPU-minutes."]}}